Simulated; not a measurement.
{"property": "how strain changes a hop's barrier", "host": "anatase TiO2", "formula": "TiO2", "defect": "an interstitial He", "symbol": "He_i", "method": "Plane-wave PAW DFT, in a supercell of 162 sites with one k-point away from Γ, Gaussian smearing of 0.01 eV and no symmetry, at 0 K and without vibrations, dispersion or spin–orbit coupling. The starts are the lowest form and the highest saddle of the lowest path for long-range travel that a search with elastic bands had found in r²SCAN, without strain and with an older build. r²SCAN relaxed the atoms to 0.005 eV/Å without strain, and to 0.01 at each strain of the series. The saddle, to twice those forces, came from a minimum-mode search that tested its curvature and order once but not its ends, and was mostly followed by relaxations across that mode and our own Newton steps along it. HSE06 and PBEsol each moved the atoms again, without strain. Each method has its own lattice and elastic constants, and its cutoff's middle is 570 eV in r²SCAN, 510 eV in HSE06 and 510 eV in PBEsol. Each relaxed cell was searched for lower electronic states. A strained one starts from the unstrained structure and magnetic order, so another form may come lower under strain. Dipoles come from the stress less the perfect supercell's, averaged over the defect's own symmetry.", "known_error": "This kind missed its check against measurements. The main methods missed five measured migration volumes, all small, by 93% of their mean size on average. Only one was in a host with a gap, germanium, where r²SCAN has the right sign but over twice the size. No saddle's anisotropy was checked. A migration volume can depend on the supercell's size, mostly in oxides and Ge. In r²SCAN a larger supercell changed 13 of 77 migration volumes by over 10% and 0.5 Å³, with a median of 19% among those. Ten of them were among the 32 in oxides, and two among the five in Ge.", "definitions": "Strain and stress are positive in tension. The conventional cell's a lies along x and its b in the plane of x and y, and tensors are listed as xx, yy, zz, yz, xz and xy. The elastic dipole is minus the formation energy's slope in the strain, with the atoms' chemical potentials fixed. The relaxation volume is that energy's slope in the pressure, where 1 Å³ is 6.24 meV/GPa. It's the crystal's change of volume at a fixed number of sites. An atom's listed neighbours are only its nearest, and may leave out bonds that are over about a tenth longer. The barrier is the saddle's energy over the lowest form's, which needn't lie beside it, and leaves out the defect's formation. The migration dipole is the saddle's less the mean over the lowest form's orientations, and a positive migration volume means that pressure raises the barrier. Under biaxial strain the crystal is a film on the named plane with a free face, and under uniaxial stress a bar along the named direction with free sides, both by linear elasticity. Slopes are for the printed orientation under each equivalent plane or direction. The series takes at each sign the one that lowers the energy most, as if the defect could turn, and does so for the form and the saddle separately, so it gives the easiest copy of this hop, which needn't be enough for long-range travel. The barrier's slopes hold only while a strain splits the lowest form's orientations by less than kT.", "notes": ["This host's static permittivity grows quickly under tension, and its inverse is extrapolated linearly, so charged states' values there are less sure.", "This charge needn't be the stable one at a given Fermi level."], "host_crystal": {"space_group": "I4_1/amd", "a_b_c_Å": {"r²SCAN": [3.777, 3.777, 9.581], "HSE06": [3.759, 3.759, 9.586], "PBEsol": [3.77, 3.77, 9.553]}, "volume_per_atom_Å3": {"r²SCAN": 11.39, "HSE06": 11.29, "PBEsol": 11.31}, "bulk_modulus_GPa": {"r²SCAN": 189, "HSE06": 201, "PBEsol": 181}, "elastic_constants_in_r²SCAN_GPa": {"C11": 363, "C12": 159, "C13": 152, "C33": 209, "C44": 51, "C66": 65}, "band_gap_eV": {"r²SCAN": 2.52, "HSE06": 3.71, "PBEsol": 2.1}, "gap_under_pressure_meV_per_GPa": {"r²SCAN": -3.4, "HSE06": -1.3, "PBEsol": -7.5}}, "lowest_form": {"charge": 0, "net_spin_μB": 0, "structure_in_r²SCAN": {"point_group_within_0.1_Å": "mm2", "in_words": "One He lies between the sites, with 5 O at 2.11 to 2.20 Å.", "nearest_atoms_Å": ["He 0.00 0.00 0.00", "O -2.09 0.00 -0.31", "O 2.09 0.00 -0.31", "O 0.00 0.01 2.17", "O 0.00 -1.89 -1.12", "O 0.00 1.89 -1.12"]}, "Bader_charges_and_volumes_in_r²SCAN": "He -0.05 e and 5.4 Å³; the perfect host's O -1.19 e and 13.6 Å³; the perfect host's Ti +2.37 e and 6.9 Å³", "elastic_dipole_eV": {"r²SCAN": [4.6, 0.2, 3.3, 0.0, 0.0, 0.0], "HSE06": [4.9, 0.2, 3.3, 0.0, 0.0, 0.0], "PBEsol": [4.3, 0.2, 2.9, 0.0, 0.0, 0.0]}, "relaxation_volume_Å3": {"r²SCAN": 2.5, "HSE06": 2.4, "PBEsol": 2.4}}, "saddle": {"charge": 0, "net_spin_μB": 0, "structure_in_r²SCAN": {"point_group_within_0.1_Å": "2/m", "in_words": "One He lies between the sites, with 2 O at 2.02 Å and 4 O at 2.27 Å.", "nearest_atoms_Å": ["He 0.00 0.00 0.00", "O -1.09 0.00 -1.71", "O 1.09 0.00 1.71", "O 0.93 1.91 -0.80", "O 0.93 -1.91 -0.80", "O -0.93 -1.91 0.80", "O -0.93 1.91 0.80"]}, "Bader_charges_and_volumes_in_r²SCAN": "He -0.05 e and 5.2 Å³", "elastic_dipole_eV": {"r²SCAN": [1.0, 4.8, 5.6, 0.0, 0.1, 0.0], "HSE06": [1.0, 5.2, 5.7, 0.0, 0.2, 0.0], "PBEsol": [1.0, 4.3, 5.1, 0.0, 0.0, 0.0]}, "relaxation_volume_Å3": {"r²SCAN": 3.9, "HSE06": 3.7, "PBEsol": 3.9}}, "hop": {"largest_moves_between_its_ends": "He by (1.9, 0.0, -1.0) Å", "barrier_eV": {"r²SCAN": 0.2, "HSE06": 0.19, "PBEsol": 0.2}, "migration_dipole_eV": {"r²SCAN": [-1.4, 2.4, 2.2, 0.0, 0.1, 0.0], "HSE06": [-1.5, 2.6, 2.3, 0.0, 0.2, 0.0], "PBEsol": [-1.2, 2.1, 2.2, 0.0, 0.0, 0.0]}, "migration_volume_Å3": {"r²SCAN": 1.4, "HSE06": 1.3, "PBEsol": 1.5}, "slopes_of_the_barrier": {"meV_per_%_of_biaxial_strain": {"(0 0 1)": {"r²SCAN": 23, "HSE06": 22, "PBEsol": 25}}, "meV_per_%_of_strain_under_uniaxial_stress": {"[1 0 0]": {"r²SCAN": 32, "HSE06": 34, "PBEsol": 30}, "[0 1 0]": {"r²SCAN": -13, "HSE06": -16, "PBEsol": -9}}}, "classical_rates_with_an_assumed_prefactor_of_1e13_per_s": {"at_400_°C": {"log10_of_hops_per_s": {"r²SCAN": 11.5, "HSE06": 11.6, "PBEsol": 11.5}, "factor_at_1_GPa_of_pressure": {"r²SCAN": 0.86, "HSE06": 0.87, "PBEsol": 0.85}, "range_of_the_methods_in_decades": 0.1}}}, "agreement_of_the_methods": "Each of the defect's volumes and slopes has 3 methods. Of the 6 that aren't close to zero, they agree on every sign, and their range is a median 11% of the largest size.", "series_in_r²SCAN": {"hydrostatic_pressure": {"volume_change_%": [-1.5, 0.0, 1.5], "pressure_GPa": [2.9, 0.0, -2.78], "lowest_form": {"change_in_formation_energy_meV": [46, 0, -45], "mean_distance_from_He_to_its_5_nearest_O_Å": [2.144, 2.156, 2.17]}, "saddle": {"change_in_formation_energy_meV": [71, 0, -69], "mean_distance_from_He_to_its_2_nearest_O_Å": [2.011, 2.024, 2.039]}, "barrier_eV": [0.225, 0.2, 0.176]}, "biaxial_strain_on_(0 0 1)": {"strain_%": [-2.0, -1.0, 0.0, 1.0, 2.0], "stress_GPa": [-5.89, -2.97, 0.0, 3.04, 6.17], "volume_change_per_unit_strain": 0.54, "lowest_form": {"change_in_formation_energy_meV": [-27, -6, 0, -6, -22], "mean_distance_from_He_to_its_5_nearest_O_Å": [2.179, 2.166, 2.156, 2.15, 2.147]}, "saddle": {"change_in_formation_energy_meV": [-43, -22, 0, 25, 51], "mean_distance_from_He_to_its_2_nearest_O_Å": [2.059, 2.041, 2.024, 2.008, 1.992]}, "barrier_eV": [0.184, 0.184, 0.2, 0.23, 0.273]}, "uniaxial_stress_along_[1 0 0]_unless_another_is_named": {"strain_%": [-1.0, 0.0, 1.0], "stress_GPa": [-2.46, 0.0, 2.42], "volume_change_per_unit_strain": 0.22, "lowest_form": {"direction": ["[0 1 0]", null, "[1 0 0]"], "change_in_formation_energy_meV": [-28, 0, -26], "mean_distance_from_He_to_its_5_nearest_O_Å": [2.162, 2.156, 2.155]}, "saddle": {"direction": ["[1 0 0]", null, "[0 1 0]"], "change_in_formation_energy_meV": [-32, 0, -12], "mean_distance_from_He_to_its_2_nearest_O_Å": [2.029, 2.024, 2.015]}, "barrier_eV": [0.196, 0.2, 0.214]}}, "run_times": ["r²SCAN relaxation and search for lower states of the perfect supercell, in the DFT code (162 atoms): 199 s on 8 vCPUs (AMD EPYC).", "r²SCAN relaxation and search for lower states, in the DFT code (163 atoms): 323 s on 8 vCPUs (AMD EPYC 9755).", "r²SCAN relaxations and searches for lower states under strain of the perfect supercell, in the DFT code, 4 runs (162 atoms): 384 to 749 s each on 8 vCPUs (AMD EPYC).", "r²SCAN relaxations and searches for lower states under strain, in the DFT code (163 atoms): 2,563 s on 8 vCPUs (AMD EPYC 9755).", "r²SCAN saddle search and search for lower states, in the DFT code (163 atoms): 945 s on 8 vCPUs (AMD EPYC 9755).", "r²SCAN saddle searches and searches for lower states under strain, in the DFT code (163 atoms): 2,609 s on 8 vCPUs (AMD EPYC 9755).", "HSE06 relaxation and search for lower states of the perfect supercell, in the DFT code (162 atoms): 39 s on one H200.", "HSE06 relaxation and search for lower states, in the DFT code (163 atoms): 36 s on one H100.", "HSE06 saddle search and search for lower states, in the DFT code (163 atoms): 35 s on one H100.", "PBEsol relaxation and search for lower states of the perfect supercell, in the DFT code (162 atoms): 100 s on 8 vCPUs (AMD EPYC).", "PBEsol relaxation and search for lower states, in the DFT code (163 atoms): 142 s on 8 vCPUs (AMD EPYC 9755).", "PBEsol saddle search and search for lower states, in the DFT code (163 atoms): 124 s on 8 vCPUs (AMD EPYC 9755)."]}